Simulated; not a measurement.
{"formula": "Ni2CoSe4", "space_group": "C2/m", "property": "relaxed structure and formation energy", "method": {"name": "r²SCAN", "program": "dft", "known_error": "On magnetic metals in our tests, it missed measured formation enthalpies by 0.08 eV per atom and volumes by 2% on average. Its competing phases and elements may have used any of our builds. Put on one zero, their energies agreed within 0.13 meV per atom in nine of ten, but about one magnetic run in fifty ended in another state."}, "notes": ["A learned potential took the relaxation's first steps, and DFT finished it. No distortion of lower symmetry was looked for, except any that an order of spins or orbitals brings, so the crystal may be unstable against one.", "The hull is built from a list of measured and predicted phases of these elements, in the same method. Most of those were relaxed by a learned potential and then loosely by DFT, which in a few left the potential's cell as it was.", "In our tests the cohesive energies of 22 transition metals missed by 0.4 eV per atom on average, and a compound carries its elements' errors in proportion.", "The states at the Fermi level are averaged over about 0.1 eV.", "A label such as Se1 counts that element's sites, in the structure's order.", "The formation energy is relative to ferromagnetic fcc Ni, ferromagnetic fcc Co (lower in r²SCAN than its usual form) and trigonal Se.", "The relaxed crystal is itself among the listed phases, one from the Materials Project.", "Without a U, r²SCAN can turn an insulating sulfide or selenide with moments into a metal, as r²SCAN did GaV₄S₈ in our tests, though most such metals had no gap in HSE06 either.", "r²SCAN can give a metal moments that are too large, or that the real one lacks, and can choose the wrong order."], "caution": "Some of these results are doubtful; see the notes after them.", "structure": {"cell": {"a": 11.957, "b": 3.628, "c": 6.164, "beta": 119.15}, "sites": [["Ni", "4i", 0.2649, 0, 0.285], ["Co", "2a", 0, 0, 0], ["Se", "4i", 0.117, 0, 0.4489], ["Se", "4i", 0.3681, 0, 0.0246]], "relaxed_in": "r²SCAN", "before_relaxation": {"source": "a calculated one from the Materials Cloud three-dimensional crystals database, as copied in the data set Massive Atomic Diversity", "space_group": "C2/m", "cell": {"a": 11.552, "b": 3.579, "c": 6.065, "beta": 119.34}, "sites": [["Ni", "4i", 0.2644, 0, 0.289], ["Co", "2a", 0, 0, 0], ["Se", "4i", 0.1128, 0, 0.4504], ["Se", "4i", 0.3676, 0, 0.0219]]}}, "values": {"formation_energy_eV_per_atom": -0.307, "energy_above_hull_meV_per_atom": 69, "cohesive_energy_eV_per_atom": 3.76, "band_gap_eV": 0.0, "states_at_fermi_level_per_eV_per_atom": 0.37, "unenhanced_sommerfeld_coefficient_mJ_per_K2_per_mol_of_atoms": 0.88, "density_g_per_cm3": 7.0, "volume_Å3_per_atom": 16.68, "magnetic_order": "antiferromagnetic", "kind_of_order_is_decided_in_this_method": true, "net_moment_μB_per_formula_unit": 0.0, "dimensions_of_bonding": 3, "is_polar": false, "nearest_neighbours_Å": {"Ni–Se": 2.39, "Co–Se": 2.42}, "neighbours": {"Ni": "6 Se at 2.39 to 2.55 Å and 1 Co at 2.77 Å [NiSe₆ octahedron, angles 81 to 99°]", "Co": "6 Se (2 at 2.42 and 4 at 2.46 Å) and 2 Ni at 2.77 Å [CoSe₆ octahedron, angles 85 to 95°]", "Se1": "3 Ni (2 at 2.39 and 1 at 2.43 Å) and 1 Co at 2.42 Å", "Se2": "3 Ni (1 at 2.46 and 2 at 2.55 Å) and 2 Co at 2.46 Å"}, "shortest_distances_of_other_pairs_Å": {"Ni–Ni": 3.37, "Co–Co": 3.63}, "lowest_mixture_of_other_formulas": [{"formula": "Ni3Co3Se8", "space_group": "R-3m", "share_of_atoms": 0.5, "formation_energy_eV_per_atom": -0.373, "structure_is_from": "Alexandria"}, {"formula": "Ni5CoSe8", "space_group": "R-3m", "share_of_atoms": 0.5, "formation_energy_eV_per_atom": -0.372, "structure_is_from": "our own calculations"}], "energy_above_that_mixture_meV_per_atom": 66}, "notes_on_the_results": {"notes": ["Through its 6 Se, Ni shares a face with 1 Co, edges with 6 Ni, and corners with 6 Co. Through its 6 Se, Co shares faces with 2 Ni, edges with 2 Co, and corners with 12 Ni.", "The crystal lies 69 meV per atom above another structure of this formula, one built by analogy with a form of Ni₂CoS₄, in space group Imma. That structure has a formation energy of −0.376 eV per atom and 17.2 Å³ per atom, and is listed with 14 atoms in its primitive cell. On its own mesh of k-points, that structure's gap is zero in r²SCAN.", "In its magnetic order, a distortion strains the crystal by up to 0.4%, which is averaged out in the structure that is given."]}, "run_times": {"relaxation_and_ground_state": ["r²SCAN single point, 2 runs (7 atoms): 11 s (384 k-points, light settings) and 13 s (96 k-points, spin-polarised) on 4 vCPUs (AMD EPYC).", "r²SCAN single point, 19 runs (spin-polarised): from 9 s (7 atoms, 384 k-points, light settings) to 38 s (14 atoms, 384 k-points) on 16 vCPUs (AMD EPYC), summing to 5.6 min.", "r²SCAN relaxation, 5 runs: from 13 s (7 atoms, 324 k-points, 6 steps) to 61 s (7 atoms, 384 k-points, spin-polarised, 7 steps) on 16 vCPUs, summing to 3.3 min.", "r²SCAN single point, 5 runs (spin-polarised, light settings): from 91 s (7 atoms, 384 k-points) to 9.1 min (14 atoms, 240 k-points) on 16 vCPUs (AMD EPYC), summing to 24 min.", "r²SCAN single point with band energies (14 atoms, 384 k-points, bands at 474 k-points, spin-polarised): 97 s on 16 vCPUs (AMD EPYC).", "Together these used 9.3 vCPU-hours."]}}